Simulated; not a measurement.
{"formula": "Sc3Co2Si3", "space_group": "Cmcm", "property": "surface energy and work function", "of": {"face": "(1 0 0)", "termination": "Sc3Co2Si3, with Sc3Co2Si3 at 1.97 Å beneath it as cut"}, "method": {"name": "r²SCAN on a slab", "program": "dft", "known_error": "In our r²SCAN tests on four faces of Fe and Ni, work functions were 0.25 to 1.0 eV too low, and Fe's mean surface energy matched measurement; other magnets' are untested."}, "notes": ["The slab was started in the crystal's magnetic order, and no other was tried at the face.", "The surface stress is rough: in our test on one face of a metal, it went from 0.8 to 1.9 N/m with the mesh and the thickness.", "The moments are sizes, for each element's outermost atoms, however deep those lie. Each is within a sphere whose radius is about 0.4 of its atom's shortest bond, so a change in that bond at the face changes the value by that alone.", "The cut breaks 22.2 Sc–Si (2.75 to 2.91 Å), 12.7 Sc–Co (2.85 to 2.99 Å), 6.3 Co–Si (2.26 Å) and 6.3 Sc–Sc (3.43 Å) bonds per nm², for the two new faces together.", "The slab is bare and stoichiometric. A learned potential (PET-OMat) chose its cut and starting positions, from which r²SCAN relaxed it. A reconstruction may have been missed, and no other thickness was tried.", "The remaining notes are on the crystal's structure and ground state.", "r²SCAN puts the magnetic metals Cr, Fe and Co too low in energy beside many of their compounds, so one that has been made can seem unstable, most of all where that element is among its competing phases.", "r²SCAN can give a metal moments that are too large, or that the real one lacks, and can choose the wrong order."], "caution": "The crystal's structure or ground state is in some doubt; see the notes after the results.", "values": {"surface_energy_J_per_m2": 2.13, "work_function_eV": 4.18, "tensile_surface_stress_averaged_over_directions_N_per_m": 1.5, "outer_atoms_move_out_from_slab_middle_A": {"Sc": -0.06, "Co": -0.1, "Si": {"least": -0.06, "greatest": 0.12}}, "moment_within_spheres_of_topmost_atoms_μB": {"Co": 1.34}, "their_moment_within_spheres_in_the_crystal_μB": {"Co": 0.85}}, "structure": {"cell": {"a": 3.945, "b": 9.818, "c": 12.856}, "sites": [["Sc", "4c", 0, 0.14, 0.25], ["Sc", "8f", 0, 0.4189, 0.1121], ["Co", "8f", 0, 0.2874, 0.5843], ["Si", "4c", 0, 0.8347, 0.25], ["Si", "8f", 0, 0.1153, 0.0404]], "relaxed_in": "r²SCAN", "starting_structure": "a calculated one from the Materials Project", "slab": {"atoms": 96, "thickness_A": 11.8, "surface_cell": {"a": 9.82, "b": 12.86, "gamma": 90.0}}}, "ground_state": {"method": "r²SCAN", "program": "dft", "energy_above_hull_meV_per_atom": 5, "magnetic_order": "antiferromagnetic", "kind_of_order_is_decided_in_this_method": false}, "notes_on_the_results": {"notes": ["The remaining notes are on the crystal's structure and ground state.", "The magnetic order is undecided, since the lowest states are too close to rank with confidence."]}, "run_times": {"this_property": ["The learned potential PET-OMat, first guess at the structure, which DFT may not use (32 atoms): 10 s on 4 vCPUs (AMD EPYC).", "The learned potential PET-OMat, screening and relaxations of candidate slabs, 4 runs: from 68 s (at most 96 atoms, 1 face) to 2.0 min (at most 141 atoms, 3 faces) on 16 vCPUs, summing to 6.2 min.", "r²SCAN relaxation in a fixed cell, 3 runs (spin-polarised, cell with vacuum): from 88 s (32 atoms, 40 k-points, 5 steps) to 7.0 min (96 atoms, 12 k-points, 7 steps) on 16 vCPUs (AMD EPYC), summing to 12 min.", "r²SCAN single point, 6 runs (spin-polarised): from 84 s (32 atoms, 510 k-points) to 5.6 min (96 atoms, 30 k-points, cell with vacuum) on 16 vCPUs (AMD EPYC), summing to 17 min.", "Together these used 9.2 vCPU-hours.", "These runs were for 3 cuts of its faces together."]}}